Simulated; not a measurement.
{"formula": "ScZr2Ti", "space_group": "Pmmn", "property": "magnetic ground state among collinear orders", "method": {"name": "r²SCAN", "program": "dft", "known_error": "On metals with no moment on V to Ni or in an f shell in our tests, it told rightly whether a magnet has a net moment or is an antiferromagnet in 4 of 7, gave moments to 7 of 18 that have no magnetic order, and made weak magnets' moments several times too large. Its competing phases and elements may have used any of our builds. Put on one zero, their energies agreed within 0.13 meV per atom in nine of ten, but about one magnetic run in fifty ended in another state."}, "notes": ["The moments are spins alone, and a site's is that within a sphere whose radius is about 0.4 of its atom's shortest bond.", "A label such as Zr2 counts that element's sites, in the structure's order."], "caution": "Some of these results are doubtful; see the notes after them.", "values": {"magnetic_order": "antiferromagnetic", "kind_of_order_is_decided_in_this_method": false, "net_moment_μB_per_formula_unit": 0.0, "site_moments_μB": {"Sc": [0.09, -0.09], "Zr2": [0.19, -0.19], "Ti": [0.17, -0.17]}, "list_of_orders": [{"order": "the ground state's order (spins opposed in all of the Zr2–Zr2 pairs at 3.08 Å)", "energy_meV_per_magnetic_atom": -0.8}, {"order": "parallel spins on Zr2 and Ti with Zr1 opposed", "energy_meV_per_magnetic_atom": 0}, {"order": "no moments", "energy_meV_per_magnetic_atom": 0.8}]}, "structure": {"origin_choice": 2, "cell": {"a": 3.083, "b": 4.902, "c": 11.696}, "sites": [["Sc", "2a", 0.25, 0.25, 0.0677], ["Zr", "2a", 0.25, 0.25, 0.3267], ["Zr", "2a", 0.25, 0.25, 0.7903], ["Ti", "2b", 0.25, 0.75, 0.4522]], "relaxed_in": "r²SCAN", "starting_structure": "a calculated one from the Alexandria database"}, "ground_state": {"method": "r²SCAN", "program": "dft", "energy_above_hull_meV_per_atom": 100}, "notes_on_the_results": {"notes": ["By their coarse meshes of k-points, the list's energies can be several meV off.", "The magnetic order is undecided, since the lowest states are too close to rank with confidence. One of them has a net moment of 0.6 μB per formula unit, and the values are for another. Spins are opposed in all of the Sc–Sc pairs at 3.08 Å and in all of the Ti–Ti pairs at 3.08 Å. The spins form (100) layers 1.5 Å apart, two up and two down. DFT often gives a metal weak moments that the real one lacks, so this one's may not be real.", "This is the lowest state found from 16 collinear starts. The list's distances and energies, per magnetic atom, are from rougher runs with fewer k-points, on the structure relaxed from parallel spins. With the two compared states relaxed and with the full k-points, this state lies 0.8 meV per magnetic atom below the state whose large Zr and Ti spins are parallel. The atoms that count as magnetic here are all of the Sc, half of the Zr and all of the Ti.", "In its magnetic order, a distortion shifts atoms by up to 0.01 Å, which is averaged out in the structure that is given."]}}